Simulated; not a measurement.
{"formula": "Ba2InZrSe5", "space_group": "Cmc2_1", "property": "orbital make-up of the electronic states", "method": {"name": "r²SCAN+rVV10, with Löwdin's projections of the states", "program": "our DFT code", "known_error": "In our tests on 61 crystals, our DFT code and VASP agreed within 0.05 eV on a centre and 1 point on a share nine times in ten, but another choice of orbitals often changes a share by 10 to 60% of itself, and typically moves a centre by 0.1 eV, or by 0.3 for an early metal's d and 0.7 for a metal's p."}, "notes": ["Our DFT code projects the states on free atoms' orbitals, made orthogonal by Löwdin's method, and our own script averages over energy, so counts and shares are approximate.", "A shell's centre is the mean energy of the middle 80% of its filled states, over all its element's atoms, and its marks are the means around their 10% and 90% points. Its count includes its share of the bonds, so a formally empty shell has one too.", "Energies are from the Fermi level, and states are counted down to −17 eV. A shell may have gaps between its marks, so its centre is a mean and needn't be a level. Weight in a distant band can pull a mark far out, and the centre too.", "Densities of states are of both spins, and are converged to about 5%, except beside narrow peaks and in dips. Those at the Fermi level are averaged over about 0.1 eV, so beside a steep edge they take in its tail.", "The rest of the states lies in shells that aren't named, such as most elements' outer s, or in no orbital, as between the atoms. Most metals' empty p shells aren't projected on, so their neighbours' counts and shares take in part of that weight.", "The empty d shell of Ba is projected on for the shares, and not for the counts.", "The d shell of Ba is wide enough to take in part of the neighbours' states, so its weight at the Fermi level can be too high.", "These states are calculated without spin–orbit coupling, which would split Ba 5p, In 5p and Se 4p.", "The remaining notes are on the crystal's structure and ground state.", "r²SCAN+rVV10 can give a metal moments that are too large, or that the real one lacks, and can choose the wrong order."], "values": {"filled_shells": {"Ba 5p": {"electrons_per_atom": 6.0, "centre_eV": -14.16, "lower_mark_eV": -14.9, "upper_mark_eV": -13.1}, "In 5s": {"electrons_per_atom": 1.1, "centre_eV": -7.79, "lower_mark_eV": -14.5, "upper_mark_eV": -4.6}, "In 5p": {"electrons_per_atom": 1.6, "centre_eV": null, "lower_mark_eV": null, "upper_mark_eV": -3.5}, "Zr 4d": {"electrons_per_atom": 2.8, "centre_eV": null, "lower_mark_eV": null, "upper_mark_eV": -0.2}, "Se 4p": {"electrons_per_atom": 4.9, "centre_eV": -3.77, "lower_mark_eV": -5.6, "upper_mark_eV": -2.6}}, "states_at_the_fermi_level_per_eV_per_atom": 0.21, "mean_states_per_eV_per_atom_in_ranges_from_the_fermi_level": {"−1.5 to 0 eV": 0.074, "−0.3 to 0 eV": 0.25, "0 to 0.3 eV": 0.12, "0 to 1.5 eV": 0.51}, "shares_at_the_fermi_level_percent": {"Zr 4d": 58, "Se 4p": 18, "In 5s": 10, "Ba 5d": 5, "In 5p": 3, "the rest": 6}, "states_at_the_fermi_level_per_eV_per_atom_of_its_element": {"Ba 5d": 0.05, "In 5s": 0.2, "In 5p": 0.048, "Zr 4d": 1.1, "Se 4p": 0.068}}, "structure": {"cell": {"a": 4.243, "b": 18.509, "c": 13.175}, "sites": [["Ba", "4a", 0, 0.1178, 0], ["Ba", "4a", 0, 0.1388, 0.3823], ["In", "4a", 0, 0.4507, 0.2464], ["Zr", "4a", 0, 0.2133, 0.6711], ["Se", "4a", 0, 0.0541, 0.6324], ["Se", "4a", 0, 0.2898, 0.039], ["Se", "4a", 0, 0.3121, 0.3142], ["Se", "4a", 0, 0.3536, 0.6861], ["Se", "4a", 0, 0.4929, 0.9206]], "relaxed_in": "r²SCAN+rVV10", "starting_structure": "a calculated one from the Alexandria database"}, "ground_state": {"method": "r²SCAN+rVV10", "program": "our DFT code", "energy_above_hull_meV_per_atom": 77, "magnetic_order": "antiferromagnetic"}, "notes_on_the_results": {"notes": ["Part of In 5p lies far down, among the s bands, which pull its lower mark down to −14.7 eV, and can pull its centre too, which comes out at −7.28 eV, so neither is given as a value.", "Part of Zr 4d lies far down, among the s bands, which pull its lower mark down to −8.7 eV, and can pull its centre too, which comes out at −3.29 eV, so neither is given as a value.", "Within 1.5 eV of the Fermi level the density of states, per eV and atom and averaged over about 0.1 eV, is highest (0.82) at +1.00 eV. It stays above half of that from +0.33 to +1.48 eV. Unaveraged, it is under 0.002, as in a gap or a very light band, from about −2.07 to −0.72 eV."]}, "run_times": {"this_property": ["Our DFT code, r²SCAN+rVV10 single point with density of states, 2 runs (36 atoms, 60 k-points, 280-point k-mesh for the density of states, spin-polarised): 17 to 18 min each on 16 vCPUs (AMD EPYC).", "Of these, the runs added for the analysis of the shells (methods run: r²SCAN+rVV10) used 4.7 vCPU-hours.", "Of these, the runs added for the analysis of the Fermi level (methods run: r²SCAN+rVV10) used 4.9 vCPU-hours.", "A calculation may also rest on runs that weren't added for it."]}}